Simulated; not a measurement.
{"formula": "La4Ni2InGe4", "space_group": "C2/m", "property": "optical response and colour of a metal", "method": {"name": "r²SCAN", "program": "dft", "known_error": "In our tests on 21 metals, its reflectance near 633 nm missed the measured one by 4 percentage points in the median, but by 19 to 28 in copper, TiN and AuAl₂, and in an earlier test by 38 in VN."}, "notes": ["The spectrum is that of independent particles, without local fields or spin–orbit coupling. The free electrons' damping isn't calculated, but taken as 0.1 eV. The transitions between bands are smeared by 0.1 eV, and their lifetimes, which would smooth peaks and dips, are left out.", "A reflectance is a flat surface's at normal incidence, and the colour is that of its mirror reflection in daylight. They and ε are means over polarisations. The film is free-standing and has that mean ε, and the sunlight is AM1.5G. The sphere is far smaller than the wavelength, and a value for a range is a mean over photon energy.", "r²SCAN misplaces the f levels of La, so the transitions from or to them are unreliable.", "The lowest plasmon is taken as the first energy at which ε₁ rises through zero with an ε₂ under 2, or under 5 if that zero is sharp. The strongest peak of energy loss can lie far higher. Over 8 eV ε₁ often grazes zero, so the plasmon can be many eV wide, and another zero could have counted. Its energy hasn't been tested against measurement."], "values": {"unscreened_plasma_energy_of_free_electrons_eV": 2.22, "least_unscreened_plasma_energy_over_polarisations_eV": 1.76, "polarisation_of_plasmon_and_onset": "in the direction in which the crystal conducts best", "lowest_plasmon_eV": 13.7, "interband_onset_eV": null, "reflectance_percent": {"450 nm": 49, "550 nm": 50, "633 nm": 53, "650 nm": 53}, "permittivity_at_633_nm": {"ε1": 2.4, "ε2": 21}, "interband_ε2": {"0.5 eV": 31, "0.75 eV": 34, "1 eV": 30, "1.25 eV": 28, "1.5 eV": 26, "2 eV": 20, "3 eV": 15, "5 eV": 8.3}, "colour_CIELAB": {"L*": 76, "a*": 2, "b*": 1, "C*": 2}, "sunlight_absorbed_by_an_opaque_piece_percent": 47, "daylight_through_a_10_nm_film_percent": 24, "width_of_hyperbolic_range_eV": 0.0, "absorption_of_a_small_sphere_in_water_um2_per_um3": {"400 to 700 nm": 14, "700 to 1350 nm": 4.6}, "mean_interband_ε2_from_800_to_2500_nm": 30}, "structure": {"cell": {"a": 16.268, "b": 4.395, "c": 7.368, "beta": 107.97}, "sites": [["La", "4i", 0.3444, 0, 0.0588], ["La", "4i", 0.406, 0, 0.6162], ["Ni", "4i", 0.2112, 0, 0.652], ["In", "2a", 0, 0, 0], ["Ge", "4i", 0.0632, 0, 0.6558], ["Ge", "4i", 0.2165, 0, 0.3019]], "relaxed_in": "r²SCAN", "starting_structure": "a calculated one, made by putting other elements into a structure from the Materials Project or the Crystallography Open Database and relaxing it with the learned potential PET-OMat"}, "ground_state": {"method": "r²SCAN", "program": "dft", "energy_above_hull_meV_per_atom": 22, "magnetic_order": "none"}, "notes_on_the_results": {"notes": ["The free electrons' plasma energy is 2.22 eV (2.8 along b, 2.0 at 24° from c and 1.8 at 42° from a). The plasmon is given for light polarised in the direction in which the crystal conducts best. That polarisation's ε₁ first rises through zero at 0.53 eV, but with an ε₂ of 25 that is too damped to count as a plasmon. The lowest zero that is sharp, or has little loss, is the plasmon at 13.70 eV.", "For light polarised in the direction in which the crystal conducts best, the ε₂ of the transitions between bands is already over 1 at 0.3 eV, the lowest energy that is looked at, so no onset is given. A clear window, in which it stays under 1 just above the plasmon, is looked for only where the plasmon lies under 5 eV.", "At 633 nm, by axis, ε is −0.90 + 23i at 20° from a, 3.3 + 22i at 38° from c and 4.9 + 18i along b. Depending on the polarisation, the reflectance runs from 49 to 56%, a contrast of 8 points by the unrounded values.", "The absorption of a small sphere of it in water has no strong, clear peak between 0.5 and 5 eV, but rises to 64 μm² per μm³ by 5 eV. The sphere's plasmon needs ε₁ near −3.5 and a small ε₂.", "From 2.83 eV to 4.45 eV, ε₁ is negative for one polarisation and positive for another, and that is the widest of several such stretches. But to count as hyperbolic it has to be larger in size than ε₂ in both, and no such range is 0.05 eV wide. Within that stretch it comes nearest at 3.76 eV, where ε is −2.4 + 11i nearly perpendicular to the bc plane and 2.2 + 9.3i along b."]}, "run_times": {"this_property": ["r²SCAN single point with independent-particle optics (11 atoms, 240 k-points, 120-point k-mesh for the optics, 204 bands, k·p interpolation between the k-points): 54 s on 16 vCPUs (AMD EPYC)."]}}